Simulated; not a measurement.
{"formula": "C14H20Br2O2", "space_group": "P2_1/c", "property": "orbital make-up of the electronic states", "method": {"name": "r²SCAN+rVV10, with Löwdin's projections of the states", "program": "our DFT code", "known_error": "In our tests on 61 crystals, our DFT code and VASP agreed within 0.05 eV on a centre and 1 point on a share nine times in ten, but another choice of orbitals often changes a share by 10 to 60% of itself, and typically moves a centre by 0.1 eV, or by 0.3 for an early metal's d and 0.7 for a metal's p."}, "notes": ["Our DFT code projects the states on free atoms' orbitals, made orthogonal by Löwdin's method, and our own script averages over energy, so counts and shares are approximate.", "A shell's centre is the mean energy of the middle 80% of its filled states, over all its element's atoms, and its marks are the means around their 10% and 90% points. Its count includes its share of the bonds, so a formally empty shell has one too.", "Energies are from the valence-band top, and states are counted down to −12 eV. A shell may have gaps between its marks, so its centre is a mean and needn't be a level. Weight in a distant band can pull a mark far out, and the centre too.", "The shares of the highest filled and the lowest empty state are means over any states that are degenerate with them. Those within 0.3 eV can differ, since a flatter band nearby can outweigh that state.", "The rest of the states lies in shells that aren't named, such as most elements' outer s, or in no orbital, as between the atoms.", "These states are calculated without spin–orbit coupling, which would split Br 4p.", "The remaining notes are on the crystal's structure and ground state.", "In a crystal of molecules, the gap in r²SCAN+rVV10 was typically 35 to 45% narrower than by G₀W₀ in our tests."], "caution": "Some of these results are doubtful; see the notes after them.", "values": {"filled_shells": {"C 2p": {"electrons_per_atom": 2.9, "centre_eV": -5.2, "lower_mark_eV": -9.3, "upper_mark_eV": -2.3}, "H 1s": {"electrons_per_atom": 0.7, "centre_eV": -5.38, "lower_mark_eV": -10.3, "upper_mark_eV": -2.8}, "O 2p": {"electrons_per_atom": 4.3, "centre_eV": -5.09, "lower_mark_eV": -9.3, "upper_mark_eV": -1.5}, "Br 4p": {"electrons_per_atom": 5.0, "centre_eV": -2.89, "lower_mark_eV": -5.9, "upper_mark_eV": -1.5}}, "shares_within_0.3_eV_of_the_valence_band_top_percent": {"C 2p": 53, "O 2p": 29, "Br 4p": 12, "H 1s": 3, "the rest": 1}, "shares_within_0.3_eV_of_the_conduction_band_bottom_percent": {"C 2p": 85, "Br 4p": 4, "H 1s": 2, "the rest": 9}, "shares_of_the_highest_filled_state_percent": {"C 2p": 51, "O 2p": 30, "Br 4p": 14, "H 1s": 3, "the rest": 2}, "shares_of_the_lowest_empty_state_percent": {"C 2p": 83, "Br 4p": 4, "H 1s": 3, "the rest": 10}}, "structure": {"cell": {"a": 8.304, "b": 12.442, "c": 6.967, "beta": 97.06}, "sites": [["C", "4e", 0.0266, 0.1356, 0.3028], ["C", "4e", 0.1259, 0.1106, 0.1384], ["C", "4e", 0.123, 0.5663, 0.2043], ["C", "4e", 0.2814, 0.1764, 0.1568], ["C", "4e", 0.3478, 0.5456, 0.0251], ["C", "4e", 0.4197, 0.0312, 0.6546], ["C", "4e", 0.4315, 0.5757, 0.8714], ["H", "4e", 0.0096, 0.7203, 0.2032], ["H", "4e", 0.0523, 0.1268, -0.0003], ["H", "4e", 0.1019, 0.1232, 0.4414], ["H", "4e", 0.0904, 0.0192, 0.7002], ["H", "4e", 0.1549, 0.0247, 0.1398], ["H", "4e", 0.2062, 0.582, 0.3359], ["H", "4e", 0.2545, 0.2625, 0.1534], ["H", "4e", 0.3553, 0.1603, 0.0407], ["H", "4e", 0.356, 0.1595, 0.2936], ["H", "4e", 0.3602, 0.0567, 0.7764], ["O", "4e", 0.2024, 0.5921, 0.0384], ["Br", "4e", 0.3397, 0.6813, 0.6953]], "relaxed_in": "r²SCAN+rVV10", "starting_structure": "a measured one from the Crystallography Open Database"}, "ground_state": {"method": "r²SCAN+rVV10", "program": "our DFT code", "energy_above_hull_meV_per_atom": 157, "magnetic_order": "none"}, "notes_on_the_results": {"notes": ["What a shell has below the lowest energy that is counted, as in the 2s bands of N, O and F, is left out, so its count can be short. That limit may run through a band here, so the marks and centres of H 1s may depend on it."]}, "run_times": {"this_property": ["Our DFT code, r²SCAN+rVV10 single point with density of states (76 atoms, 36 k-points, 280-point k-mesh for the density of states): 71 s on 16 vCPUs (AMD EPYC)."]}}